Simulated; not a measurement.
{"formula": "CaPd3O4", "space_group": "Pm-3n", "property": "surface energy and work function", "of": {"face": "(1 0 0)", "termination": "half a plane of CaPd2, with PdO4 at 1.44 Å beneath it as cut"}, "method": {"name": "r²SCAN on a slab", "program": "dft", "known_error": "In our r²SCAN tests, work functions were 0.2 eV too low on average and up to 0.7 (37 faces of 16 crystals), and five elements' mean surface energies within 21% of measurement; compounds' are untested."}, "notes": ["The surface stress is rough: in our test on one face of a metal, it went from 0.8 to 1.9 N/m with the mesh and the thickness.", "The cut leaves half of one plane on each side, and a face that ends in a whole plane can have very different values.", "The cut breaks 12.0 Ca–O (2.49 Å), 12.0 Pd–O (2.04 Å) and 9.0 Pd–Pd (2.88 Å) bonds per nm², for the two new faces together.", "The slab is bare and stoichiometric. A learned potential (PET-OMat) chose its cut and starting positions, from which r²SCAN relaxed it. A reconstruction may have been missed, and no other thickness was tried."], "caution": "Some of these results are doubtful; see the notes after them.", "structure": {"cell": {"a": 5.762}, "sites": [["Ca", "2a", 0, 0, 0], ["Pd", "6c", 0.25, 0, 0.5], ["O", "8e", 0.25, 0.25, 0.25]], "relaxed_in": "r²SCAN", "starting_structure": "a measured one from the Crystallography Open Database", "slab": {"atoms": 64, "thickness_A": 11.5, "surface_cell": {"a": 5.76, "b": 11.52, "gamma": 90.0}}}, "values": {"surface_energy_J_per_m2": 1.82, "work_function_eV": 3.68, "tensile_surface_stress_averaged_over_directions_N_per_m": 1.1, "outer_atoms_move_out_from_slab_middle_A": {"Ca": -0.22, "Pd": -0.74}}, "ground_state": {"method": "r²SCAN", "program": "dft", "energy_above_hull_meV_per_atom": 0, "magnetic_order": "none"}, "notes_on_the_results": {"notes": ["Relaxing forms new Pd–O bonds of 2.07 Å in place of severed ones.", "It moves Pd atoms by up to 1.6 Å, so the values are of a face that has rearranged, and may no longer end as it was cut.", "The remaining notes are on the crystal's structure and ground state.", "The ground state's bands, in r²SCAN, touch or overlap only slightly, and that functional can close a real gap."]}, "run_times": {"this_property": ["The learned potential PET-OMat, first guess at the structure, which DFT may not use (16 atoms): 11 s on 4 vCPUs (Intel Xeon).", "The learned potential PET-OMat, screening and relaxations of candidate slabs, 4 runs (at most 112 atoms): from 50 s (1 face) to 7.7 min (7 faces) on 16 vCPUs (AMD EPYC), summing to 13 min.", "r²SCAN relaxation in a fixed cell, 4 runs (cell with vacuum): from 43 s (48 atoms, 35 k-points, 4 steps) to 64 s (64 atoms, 25 k-points, 7 steps) on 16 vCPUs (AMD EPYC), summing to 3.7 min.", "r²SCAN single point, 4 runs: from 48 s (64 atoms, 49 k-points, cell with vacuum) to 82 s (48 atoms, 70 k-points, cell with vacuum) on 16 vCPUs, summing to 4.2 min.", "r²SCAN single point, 2 runs (16 atoms): 90 s (1,120 k-points) and 2.5 min (980 k-points) on 4 vCPUs.", "r²SCAN single point (48 atoms, 70 k-points, cell with vacuum): 5 s on one H100 GPU.", "Together these used 5.8 vCPU-hours and 5 s of an H100.", "These runs were for 4 cuts of its faces together."]}}